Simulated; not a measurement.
{"formula": "CaCuGe", "space_group": "P6_3/mmc", "property": "magnetic ground state among collinear orders", "method": {"name": "r²SCAN", "program": "dft", "known_error": "On metals with no moment on V to Ni or in an f shell in our tests, it told rightly whether a magnet has a net moment or is an antiferromagnet in 4 of 7, gave moments to 7 of 18 that have no magnetic order, and made weak magnets' moments several times too large. Its competing phases and elements may have used any of our builds. Put on one zero, their energies agreed within 0.13 meV per atom in nine of ten, but about one magnetic run in fifty ended in another state."}, "notes": ["The moments are spins alone, and a site's is that within a sphere whose radius is about 0.4 of its atom's shortest bond."], "caution": "Some of these results are doubtful; see the notes after them.", "structure": {"cell": {"a": 4.14, "c": 8.307}, "sites": [["Ca", "2a", 0, 0, 0], ["Cu", "2c", "1/3", "2/3", 0.25], ["Ge", "2d", "1/3", "2/3", 0.75]], "relaxed_in": "r²SCAN", "starting_structure": "a calculated one from the Alexandria database"}, "values": {"magnetic_order": "ferromagnetic", "kind_of_order_is_decided_in_this_method": true, "net_moment_μB_per_formula_unit": 0.33, "magnetisation_T": 0.062, "site_moments_μB": {"Ca": 0.04, "Cu": 0.06, "Ge": 0.07}, "spin_polarisation_at_fermi_level_percent": -47, "list_of_orders": [{"order": "parallel spins", "energy_meV_per_magnetic_atom": 0}, {"order": "no moments", "energy_meV_per_magnetic_atom": 15.2}]}, "ground_state": {"method": "r²SCAN", "program": "dft", "energy_above_hull_meV_per_atom": 28}, "notes_on_the_results": {"notes": ["By their coarse meshes of k-points, the list's energies can be several meV off.", "The polarisation is averaged over about 0.1 eV, and is negative since it favours the minority spin.", "The crystal lies 28 meV per atom above another structure of this formula, one from the Materials Project in space group Pnma.", "DFT often gives a metal weak moments that the real one lacks, so this one's may not be real.", "This is the lowest state found from six collinear starts. The list's distances and energies, per Cu, are from rougher runs with fewer k-points, on the structure relaxed from parallel spins. With the two compared states relaxed and with the full k-points, the best other state lies 14.0 meV per Cu higher. Most of the moment lies outside the spheres of the atoms that count as magnetic, so these energies aren't couplings between those atoms' spins."]}}